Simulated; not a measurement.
{"property": "the formation energy and dipole of a step, from a vicinal face", "crystal": "fcc Al", "terrace": "(111)", "step": "the A step (close-packed, with a square microfacet)", "vicinal_face": "(223)", "PBEsol_sizes_ang": {"terraces' width": 11.48, "step's period": 2.84, "step's height": 2.32}, "series": ["The A step (close-packed, with a square microfacet) on Al(111), by the terraces' width", "The A step (close-packed, with a square microfacet) between (111) terraces, on the (223) faces of fcc crystals, by the crystal"], "method": "Plane-wave PAW DFT in VASP 6.6.1, in r²SCAN+rVV10, PBEsol, RPBE and LDA, with the dataset Al (made for PBE), a cutoff of 400 eV and 0.6 eV of first-order Methfessel–Paxton smearing, from which the energies are extrapolated to none. In rVV10, b is 11.95. PBEsol relaxed the atoms, keeping their symmetry, until no force passed 0.008 eV/Å, with rough real-space projectors and 80 k-points in the whole zone. Each method's energy is a single point on that structure, stretched to the method's own bulk lattice, on 224 k-points in PBEsol and as dense a mesh in the others. Each slab's energy includes a small correction for the truncation of its Ewald sum. The runs have no spin. There is no spin–orbit, zero-point or thermal term. No reconstruction was tried, though some real faces and edges have one.", "definitions": "A vicinal face is a regular staircase of terraces and steps, each one layer high. The step's energy is the face's energy less that of its terraces, for each period or length of step, so it includes the steps' interaction at this spacing. The terraces' part is read from a straight line through the energies of relaxed flat slabs of 6 to 16 layers, whose single points have 1521 k-points, at as many Al atoms for the area projected on the terrace. That fit, and the mean that gives the terrace's work function, weight the thicker slabs more. The dipole is the fall in the work function from the flat terrace's, times the face's area for each period of step and the vacuum's permittivity, and is positive with its positive end outward. Each slab was cut from the bulk crystal with a centre of inversion, so that its two faces are alike, and no atom is held. Lengths are in Å, and atoms are listed from the outermost in. Neighbours are those within 3.41 Å as cut. An atom's move and the mean change in its distances to them are from the slab as cut.", "known_errors": "This method missed our check against 13 measured step energies, some of which are free energies at high temperature. r²SCAN+rVV10's median error was 17% (PBEsol 11%, LDA 14%, RPBE 41%), within our mark of 20%, but only 61% of clearly different pairs came in the right order, where we asked for 80%. Its eight values on Cu, Ag, Pt and Pb were all within 20%, and two on TiN(100) within 31%. On Nb(110) it was five times the measured value, whose surface probably held oxygen. Its dipoles were 28% under the measured one on Cu(111), and 76% under on Pt(111). In PBEsol tests, steps' energies on Cu(111), Cu(100), Ru(0001), Mo(110) and Ir(111) stayed within ±1.5% in slabs 16 to 24 Å thick. Al's were up to 17% higher at 18 Å than at 24 Å with a denser k-mesh and wider smearing, and their dipoles were up to 3.5 times as large, or of the other sign. From 24 to 36 Å, four of Al's then stayed within ±3%, though their dipoles still moved by 10 to 28%. One on Ir(110) varied by ±9% from 18 to 30 Å, one on Pb(100) by ±10% from 18 to 24 Å, and one on Pb(111) by ±13% from 18 to 36 Å. On wide terraces of Cu and Ag, a k-mesh 1.7 times as dense each way moved them by 1 to 3%. Relaxing in each method moved those on Cu, Ru, Mo and TiN(100) by at most 0.5%. None of 13 steps found a lower structure when shaken in a cell twice as long.", "step_energy_meV_per_period": {"r²SCAN+rVV10": 261, "PBEsol": 238, "RPBE": 195, "LDA": 232}, "step_energy_meV_per_ang": {"r²SCAN+rVV10": 92.6, "PBEsol": 83.8, "RPBE": 67.8, "LDA": 82.1}, "changes_in_PBEsol's_energy_per_period_in_numerical_checks": {"a slab about 18 Å thick in place of 24": "+17 meV (7%)", "a k-mesh about 1.25 times as coarse each way": "-1 meV (0%)", "the two flat slabs of the nearest thicknesses in place of the line through all": "-3 meV (1%)"}, "vicinal_face's_surface_energy_J_per_m2": {"r²SCAN+rVV10": 1.197, "PBEsol": 1.062, "RPBE": 0.823, "LDA": 1.067}, "vicinal_face's_work_function_eV": {"r²SCAN+rVV10": 4.2, "PBEsol": 4.15, "RPBE": 4.03, "LDA": 4.26}, "change_in_PBEsol's_dipole_on_the_thinner_slab": "-0.020 debye (48%)", "in_PBEsol": {"missing_neighbours_per_period_beyond_the_terraces'": 2.0, "estimate_from_the_terrace's_energy_and_square_roots_of_neighbour_counts_meV_per_period": 315, "fall_in_the_step's_energy_by_relaxation_meV_per_period": 28, "slab": {"face": "(223)", "atoms": {"Al": 48}, "thickness_in_the_terrace's_layers": 10.3, "cell_ang": [[2.84, 0.0, 0.0], [0.0, 11.709, 0.0], [0.0, 0.0, 34.9]], "upper_face's_atoms_that_lack_neighbours": ["Al at 0.71 9.76 28.83; 7 neighbours; moved by +0.00 -0.06 -0.07; bonds -0.9%", "Al at 2.13 7.38 28.36; 9 neighbours; moved by +0.00 -0.02 -0.04; bonds -0.5%", "Al at 0.71 5.00 27.92; 9 neighbours; moved by +0.00 +0.01 +0.00; bonds -0.3%", "Al at 2.13 2.62 27.47; 9 neighbours; moved by +0.00 +0.04 +0.03; bonds -0.3%", "Al at 0.71 0.22 27.09; 10 neighbours; moved by +0.00 +0.05 +0.14; bonds +0.9%"]}}, "terrace's_surface_energy_J_per_m2": {"r²SCAN+rVV10": 1.091, "PBEsol": 0.966, "RPBE": 0.746, "LDA": 0.974}, "terrace's_work_function_eV": {"r²SCAN+rVV10": 4.14, "PBEsol": 4.1, "RPBE": 3.98, "LDA": 4.21}, "bulk_lattices_ang": {"r²SCAN+rVV10": {"a": 3.983}, "PBEsol": {"a": 4.016}, "RPBE": {"a": 4.061}, "LDA": {"a": 3.99}}, "doubts": ["Some of these results are doubtful; see the notes after them."], "notes_on_the_results": {"doubts": ["The thinner slab moves PBEsol's dipole of -0.041 debye by 0.020, so the dipoles are only rough."]}, "run_times": ["r²SCAN+rVV10 fit of a bulk lattice, in VASP (1 atoms): 88 s on 16 vCPUs (AMD EPYC).", "PBEsol fit of a bulk lattice, in VASP (1 atoms): 15 s on 16 vCPUs (AMD EPYC).", "RPBE fit of a bulk lattice, in VASP (1 atoms): 16 s on 16 vCPUs (Intel Xeon).", "LDA fit of a bulk lattice, in VASP (1 atoms): 16 s on 16 vCPUs (AMD EPYC).", "PBEsol relaxation of a slab, in VASP, 2 runs (36 to 48 atoms): 189 to 317 s each on 32 vCPUs (AMD EPYC, Intel Xeon).", "r²SCAN+rVV10 single point of a slab, in VASP (48 atoms): 1,835 s on 32 vCPUs (Intel Xeon).", "PBEsol relaxation of a slab, in VASP, 11 runs (6 to 16 atoms): 80 to 439 s each on 16 vCPUs (AMD EPYC, Intel Xeon).", "r²SCAN+rVV10 single point of a slab, in VASP, 13 runs (6 to 16 atoms): 150 to 784 s each on 16 vCPUs (AMD EPYC, Intel Xeon).", "PBEsol single point of a slab, in VASP, 3 runs (36 to 48 atoms): 322 to 1,193 s each on 32 vCPUs (AMD EPYC, Intel Xeon).", "PBEsol single point of a slab, in VASP, 11 runs (6 to 16 atoms): 47 to 409 s each on 16 vCPUs (AMD EPYC, Intel Xeon).", "RPBE single point of a slab, in VASP (48 atoms): 702 s on 32 vCPUs (Intel Xeon).", "RPBE single point of a slab, in VASP, 12 runs (6 to 16 atoms): 39 to 521 s each on 16 vCPUs (AMD EPYC, Intel Xeon).", "LDA single point of a slab, in VASP (48 atoms): 636 s on 32 vCPUs (Intel Xeon).", "LDA single point of a slab, in VASP, 11 runs (6 to 16 atoms): 32 to 295 s each on 16 vCPUs (AMD EPYC, Intel Xeon)."]}